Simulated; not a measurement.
{"title": "Ca dissolved in NiSi₂", "series": ["Ca in silicides, on a metal's site", "Ca in silicides, on a non-metal's site", "Guests in NiSi₂, on the Ni site", "Guests in NiSi₂, on the Si site"], "method": "Plane-wave PAW DFT in our DFT code, in a neutral periodic cell of the ideal crystal, of fixed size, at 0 K, with no zero-point energy or spin–orbit coupling. The learned potential PET-MAD-S 1.6 proposed starting structures, and gives none of the values. r²SCAN relaxed them with quicker settings: a 2×2×2 k-mesh, a smearing of 0.2 eV, coarser grids, larger cores for a host's late metals, and plane waves that fade out around 390 eV. r²SCAN's energies are single points at those structures, on a 5×5×5 mesh (interpolated from a coarser one) with that cutoff at 510 eV and a search for lower electronic and magnetic states, and are extrapolated from a smearing of 0.1 eV to none. PBEsol, RPBE and optB86b-vdW gave single points on the coarse mesh, with spin only where r²SCAN has moments and with those structures stretched to each one's own lattice, and take r²SCAN's correction for the mesh.", "definitions": "A solution energy is that of putting one guest atom in the crystal, and is positive where that costs energy. The guest comes from face-centred cubic Ca. A removed host atom goes to a reservoir at either of two limits. Each is where the host meets that pure element (face-centred cubic Ni; diamond-cubic Si) or, if that comes first, where the other element's vacancies cost nothing. Each method has its own limits, which are named as in r²SCAN. These are outer bounds, which ignore antisites, the host's other compounds and any that the guest would form. A relaxation volume is by how much the defect would swell a free crystal, from the cell's pressure. The strain energy is roughly what that swelling would take off the solution energy, and hasn't been taken off. A route's highest saddle includes the making of any vacancy, and so is its activation energy in equilibrium, along its easiest direction. Routes and sites that aren't listed aren't compared, and may be lower.", "known_errors": "These solution energies haven't been checked against measurements. In compounds, activation energies were on average 51% off the measured ones, and 9 of 10 were too high. That misses our mark for the values. In tests, a final mesh 1.6 times as dense moved 9 solution energies by 0.03 eV on average (0.9% of their size, and 0.06 eV at most). Cells of twice the size moved 15 solution energies by 0.05 eV on average (1.4% of their size, and 0.19 eV at most). VASP in our DFT code's place moved 9 solution energies by 0.01 eV on average (0.3% of their size, and 0.03 eV at most).", "host": {"name": "NiSi₂", "structure": "fluorite", "space_group": "Fm-3m (225)", "r²SCAN lattice constants, Å": [5.386, 5.386, 5.386], "r²SCAN bulk modulus, GPa": 161, "supercell": "192 sites, at least 15.23 Å from their images", "formation energy, eV per atom": {"r²SCAN": -0.35, "PBEsol": -0.45, "RPBE": -0.31, "optB86b-vdW": -0.33}, "r²SCAN mean Bader charges, e": {"Ni": -0.97, "Si": 0.49}, "r²SCAN chemical potentials, in eV from the pure elements'": {"Ni-rich (where Si vacancies cost nothing)": {"Ni": -0.71, "Si": -0.17}, "Si-rich": {"Ni": -1.05, "Si": 0.0}}}, "sites": {"on the Ni site": {"solution energy, eV": {"against pure Ni": {"r²SCAN": 6.08, "PBEsol": 5.42, "RPBE": 5.15, "optB86b-vdW": 5.02}, "Ni-rich (where Si vacancies cost nothing)": {"r²SCAN": 5.37, "PBEsol": 5.42, "RPBE": 5.15, "optB86b-vdW": 5.02}, "Si-rich": {"r²SCAN": 5.03, "PBEsol": 4.07, "RPBE": 4.21, "optB86b-vdW": 4.03}}, "agreement": "r²SCAN, PBEsol, RPBE and optB86b-vdW put its value against pure Ni from 5.02 to 6.08 eV, a spread of 17% of r²SCAN's value.", "in r²SCAN": {"guest's nearest atoms' distances, Å": {"Si": [2.58, 2.58, 2.58, 2.78, 2.92, 2.92, 2.92, 3.31], "Ni": [2.99, 2.99, 3.0]}, "guest's Bader charge, e": 1.18, "guest's Bader volume, Å³": 11.6, "guest's moment, μB": 0.0, "relaxation volume, Å³": 21.2, "those distances in the perfect crystal, Å": {"Si": [2.33, 2.33, 2.33, 2.33, 2.33, 2.33, 2.33, 2.33]}, "guest's distance from the site, Å": 1.25, "largest move of a host atom, Å": 1.7, "strain energy of the fixed cell, eV": 0.09, "atoms around the guest (x y z from it, Å)": "Si -2.34 -0.75 0.77; Si 0.77 -0.76 -2.34; Si 0.77 2.35 0.76; Si 1.61 -1.60 1.61; Si -2.01 -0.67 -2.01; Si -2.01 2.01 0.68; Si 0.68 2.02 -2.00; Ni -0.79 -2.04 2.05; Ni 2.05 -2.04 -0.79; Ni 2.05 0.79 2.04; Si -1.91 1.92 -1.91; Si 0.52 -3.39 0.52; Si 0.52 -0.52 3.40; Si 3.40 -0.52 0.52"}}, "on the Si site": {"solution energy, eV": {"against pure Si": {"r²SCAN": 1.24, "PBEsol": 1.32, "RPBE": 1.25, "optB86b-vdW": 0.91}, "Ni-rich (where Si vacancies cost nothing)": {"r²SCAN": 1.08, "PBEsol": 0.64, "RPBE": 0.78, "optB86b-vdW": 0.42}, "Si-rich": {"r²SCAN": 1.24, "PBEsol": 1.32, "RPBE": 1.25, "optB86b-vdW": 0.91}}, "agreement": "r²SCAN, PBEsol, RPBE and optB86b-vdW put its value against pure Si from 0.91 to 1.32 eV, a spread of 33% of r²SCAN's value.", "in r²SCAN": {"guest's nearest atoms' distances, Å": {"Ni": [2.52, 2.52, 2.52, 2.52], "Si": [2.78, 2.78, 2.78, 2.78, 2.78, 2.78]}, "guest's Bader charge, e": 1.19, "guest's Bader volume, Å³": 10.8, "guest's moment, μB": 0.0, "relaxation volume, Å³": 13.0, "those distances in the perfect crystal, Å": {"Ni": [2.33, 2.33, 2.33, 2.33], "Si": [2.69, 2.69, 2.69, 2.69, 2.69, 2.69]}, "guest's distance from the site, Å": 0.0, "largest move of a host atom, Å": 0.19, "strain energy of the fixed cell, eV": 0.03, "atoms around the guest (x y z from it, Å)": "Ni -1.46 1.45 1.46; Ni 1.46 -1.45 1.46; Ni -1.46 -1.46 -1.45; Ni 1.46 1.46 -1.46; Si 0.00 0.00 -2.78; Si -2.78 0.00 0.00; Si 0.00 -2.78 0.00; Si 0.00 2.78 0.00; Si 0.00 0.00 2.78; Si 2.78 0.00 0.00"}}}, "compared": {"Ni-rich (where Si vacancies cost nothing)": {"lowest of these sites": {"r²SCAN": "Si site", "PBEsol": "Si site", "RPBE": "Si site", "optB86b-vdW": "Si site"}, "each route's highest saddle over the guest on its lowest site, or in a pair with a vacancy where that lies lower, eV": {"by Si vacancies": {"r²SCAN": 2.08, "PBEsol": 1.91, "RPBE": 1.81, "optB86b-vdW": 1.81}}, "such a pair's depth under the lowest site, with its vacancy paid for and with no clusters, eV": {"on Si sites": {"r²SCAN": 1.31, "PBEsol": 1.16, "RPBE": 1.04, "optB86b-vdW": 1.05}}}, "Si-rich": {"lowest of these sites": {"r²SCAN": "Si site", "PBEsol": "Si site", "RPBE": "Si site", "optB86b-vdW": "Si site"}, "each route's highest saddle over the guest on its lowest site, or in a pair with a vacancy where that lies lower, eV": {"by Si vacancies": {"r²SCAN": 2.08, "PBEsol": 1.91, "RPBE": 1.81, "optB86b-vdW": 1.81}}, "such a pair's depth under the lowest site, with its vacancy paid for and with no clusters, eV": {"on Si sites": {"r²SCAN": 1.14, "PBEsol": 0.48, "RPBE": 0.57, "optB86b-vdW": 0.55}}}}, "run_times": ["r²SCAN relaxation of the perfect supercell, in our DFT code (192 atoms): 103 s on 16 vCPUs (AMD EPYC).", "r²SCAN single points at the full cutoff, on the fine mesh with a search for lower electronic states, and on the coarse mesh, in our DFT code, 3 runs (192 atoms): 62 to 70 s each on one H100.", "single points in PBEsol, RPBE, optB86b-vdW, in our DFT code, 3 runs (192 atoms): 13 s each on one H100.", "relaxations of a reference crystal or molecule in each functional, in our DFT code, 8 runs (1 to 8 atoms): 6 to 19 s each on 8 vCPUs (AMD EPYC).", "a search for single sites' forms with the learned potential PET-MAD-S 1.6, which only proposes structures, 2 runs (192 atoms): 96 to 312 s each on 8 vCPUs (Intel Xeon).", "r²SCAN relaxations of one site, in our DFT code, 2 runs (192 atoms): 189 to 772 s each on 8 vCPUs (AMD EPYC 9755, Intel Xeon 6975P-C)."]}